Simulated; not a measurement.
{"formula": "NaCHN4·H2O", "space_group": "Pmma", "property": "large polarons", "method": {"name": "r²SCAN+rVV10, by Fröhlich's model and Feynman's solution of it, from the band masses, the Born charges and the vibrations at Γ, with the response to a field in r²SCAN", "program": "dft", "known_error": "In our tests on six simple semiconductors and halides, the electrons' coupling lay within 20% of the value that follows from measurements in five (listed by Devreese, arXiv:cond-mat/0004497) and was half of it in CuCl (whose measured phonon we took from memory), and holes, edges of d or f bands and compounds of Pb, Bi or Po weren't tested."}, "notes": ["Masses are in electron masses, at the polar phonons' energy from each band edge, and α is the Fröhlich coupling. The model leaves out short-range forces, which can trap a carrier whatever its α.", "Here k is in the reciprocal vectors of the cell that is given.", "The remaining notes are on the crystal's structure and ground state.", "The gap in r²SCAN+rVV10 is typically 20 to 30% too narrow, by our tests."], "caution": "Some of these results are doubtful; see the notes after them.", "values": {"electron_frohlich_coupling": 5.33, "electron_polaron_binding_meV": 226, "electron_polaron_mass_m_e": null, "hole_frohlich_coupling": 5.23, "hole_polaron_binding_meV": 229, "hole_polaron_mass_m_e": null, "mean_longitudinal_polar_phonon_meV": 38}, "structure": {"cell": {"a": 6.236, "b": 5.798, "c": 5.548}, "sites": [["Na", "2a", 0, 0, 0], ["C", "2f", 0.25, 0.5, 0.006], ["O", "2e", 0.25, 0, 0.6819], ["N", "4k", 0.25, 0.31, 0.1411], ["N", "4k", 0.25, 0.3877, 0.3692], ["H", "2f", 0.25, 0.5, 0.8111], ["H", "4k", 0.25, 0.1356, 0.5757]], "relaxed_in": "r²SCAN+rVV10", "starting_structure": "a measured one from the Crystallography Open Database"}, "ground_state": {"method": "r²SCAN+rVV10", "program": "dft", "energy_above_hull_meV_per_atom": 197, "magnetic_order": "none"}, "notes_on_the_results": {"notes": ["ε∞ is 2.37 and ε₀ is 3.85, and 1/ε∞ − 1/ε₀, as a mean over directions, is 0.164. The longitudinal polar modes that screen most lie between 14 and 93 meV. One mean stands for them only roughly.", "Electrons, at the zone-boundary point k = (0, 0.5, 0): the conductivity mass is 2.3, and α uses ⟨√m⟩² = 2.5. Summed over the polar modes, α is 5.33, and with a mean phonon of 39 meV the length √(ħ/2mω) is 6.3 Å. The polaron is bound by 226 meV, and its mass is 17. With the band's anisotropy, the coupling is taken to add to the polaron's mass as α = 6.14 would in a round band. By direction and band, the masses run from about 1.5 to 6.6 or more, so one mass stands for them only roughly. The polaron's mass counts as no value, since at so strong a coupling it rises steeply with any error in α, and the carrier may trap itself.", "Holes, at Γ: the conductivity mass is 1.9, and α uses ⟨√m⟩² = 2.5. Summed over the polar modes, α is 5.23, and with a mean phonon of 41 meV the length √(ħ/2mω) is 6.1 Å. The polaron is bound by 229 meV, and its mass is 56. With the band's anisotropy, the coupling is taken to add to the polaron's mass as α = 7.93 would in a round band. By direction and band, the masses run from about 0.98 to 47 or more, so one mass stands for them only roughly. The polaron's mass counts as no value, since at so strong a coupling it rises steeply with any error in α, and the carrier may trap itself.", "The remaining notes are on the crystal's structure and ground state.", "Its volume ends 6% smaller than in the measured structure from which it began. The calculation leaves out thermal and zero-point expansion."]}, "run_times": {"this_property": ["r²SCAN+rVV10 finite-difference Γ-point phonons with their ground state (20 atoms, 48 k-points): 34 s on 16 vCPUs (AMD EPYC).", "r²SCAN DFPT permittivity and Born charges with their ground state (20 atoms, 48 k-points, further k-points of its own for the field's response): 10 s on 16 vCPUs (AMD EPYC).", "r²SCAN+rVV10 single point with band energies, 2 runs (20 atoms, 48 k-points, bands at 56 k-points): 6 to 10 s each on 16 vCPUs (Intel Xeon).", "Together these used 16 vCPU-minutes."]}}